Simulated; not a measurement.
{"fragment": "CH2", "formula": "CH2", "covered_by": "hfac*, 3 in the cell, or 1.9 a nm²", "abbreviations": {"hfac": "hexafluoroacetylacetonate, C5HO2F6"}, "face": "Ir(111)", "about": "Part of a network of reactions for the thermal atomic layer deposition of Ir on itself. The slab was cut from the crystal at rev-vdW-DF2's lattice (a = 3.859 Å), and is 11.1 Å thick, with its lowest 67% of atoms held. In rev-vdW-DF2's tests of this slab with Cl, CO and an adatom, a finer k-mesh than the energies' moved an energy of adsorption by up to 0.02 eV (1.0%), a wider cell (where the site was the same) by 0.05 eV (2.3%), and more held layers by 0.06 eV (2.9%), where the percentages are of those energies' mean size.", "method": "Plane-wave PAW DFT in our DFT code. rev-vdW-DF2 made the structures and vibrations, from starts that learned potentials proposed, and r²SCAN+rVV10, optB88-vdW and RPBE are single points on those structures. optB88-vdW is close kin to rev-vdW-DF2, so their agreement shows little. RPBE has no dispersion, so it binds large fragments too weakly, to the slab and to each other. A star marks what is adsorbed. Energies are electronic, with no zero-point energy unless they say so. PET-MAD ran with D3 dispersion. The slab is Ir150, with its lowest 100 atoms held, in a cell of 1.61 nm² by 30 Å, with a dipole correction. Its k-mesh is 2×2 shifted for structures and 3×3 shifted for energies, which are extrapolated from a Gaussian smearing of 0.2 eV. Each energy had a search for lower electronic states. rev-vdW-DF2's also tested for a magnet, and the other methods have spin only where it found one. In a bond or a structure the slab's atoms are marked (s) and the layer's (l), and z is from the slab's highest atom under the layer alone. Atoms count as bonded within 1.22 times the sum of their covalent radii plus 0.1 Å, and hollows of different stacking aren't told apart. Wavenumbers are with the slab held still, so by the reduced mass the stretch of a bond to one of its atoms is too low, by up to about half where that atom is much the lighter. The layer is held still too, so the stretch of a heavy atom's bond to one of its light atoms can be several times too low. The layer's copies are spectators, and whatever the equation names is added to them. Every structure has that same count, which stay whole on the slab but are arranged anew, and its energy is taken against the layer alone, as its own search arranged it, which needn't be the lowest way. What is added can squeeze the spectators into the rest of a small cell, which can cost more than on a wide face at this coverage. Only a metal atom that is added, bare or in a complex, may bond to spectators, and not if one of its ligands is their like. Any other bond to one counts as another species, and so as another step. Whether such a layer would form, or last at a process's temperature, isn't tested here.", "the_layer_alone_in_rev-vdW-DF2": {"copies_by_their_bonds": {"C to 1 Ir (×2); O to 1 Ir (×2)": 3}}, "known_errors": ["Against 9 binding energies of H, O and small molecules on Ru, Rh and Ir, derived from measurements, the mean absolute error was 0.33 eV (29% of the mean size) in rev-vdW-DF2, 0.49 (43%) in r²SCAN+rVV10, 0.33 (29%) in optB88-vdW and 0.29 (25%) in RPBE. In rev-vdW-DF2, all of them were too strong. RPBE's error is mostly that of NH₃ and two alkanes, which it binds too weakly or not at all. In rev-vdW-DF2, 7 differences between them of over 0.2 eV (0.61 on average) were 25% off, and 100% had the right sign. So rev-vdW-DF2 missed our pass mark (0.2 eV and 25%, with differences under 50% off and 85% right in sign). Trends between faces are barely tested. No measured case had a halogen, a precursor or a large ligand, or was on Mo or a compound.", "That check is of clean faces. Among spectators only two values were checked, water's binding among O on Ru and CO's barrier to burning among O on Rh (with 0.44 of a layer, against the measured 0.5), and the mean absolute error was 0.18 eV (20% of the mean size) in rev-vdW-DF2, 0.33 (37%) in r²SCAN+rVV10, 0.18 (21%) in optB88-vdW and 0.27 (30%) in RPBE. These are too few for a pass.", "A lower arrangement may exist. A fragment that is no step's reactant has seldom had such a start.", "Of 161 random states and tops on covered faces, a search twice as long from another seed found one lower by over 0.1 eV for 29 (18%), by 1.12 eV at most, and only a higher one for 25. It found one for 1 of the 2 that had none.", "In 14 random cases with no spin in the narrower cells, VASP's r²SCAN+rVV10 gave the saddles' heights over their two ends within 0.008 eV of this program's on average (1.0% of their mean size), and 0.04 eV at worst."], "search": "The learned potential PET-MAD relaxed 73 starts, and then 32 changes to the lowest. Some were set aside, as it broke up (10 starts); a spectator broke up (4 starts); it bonded to a spectator (3 starts). Another learned potential relaxed the lowest again. DFT relaxed 4 of the proposed structures.", "reaction": "CH4(g) → CH2* + H2(g)", "its_energy_eV": {"covered": {"rev-vdW-DF2": 0.65, "r²SCAN+rVV10": 0.65, "optB88-vdW": 0.66, "RPBE": 1.24, "range": "0.59 eV, 74% of their mean size (0.01 eV without RPBE)", "signs": "agree"}, "clean": {"rev-vdW-DF2": 0.65, "r²SCAN+rVV10": 0.64, "optB88-vdW": 0.69, "RPBE": 1.12}}, "rise_from_the_clean_face_eV": {"rev-vdW-DF2": 0.0, "r²SCAN+rVV10": 0.01, "optB88-vdW": -0.03, "RPBE": 0.12, "range": "0.15 eV, of values near zero (0.04 eV without RPBE)", "signs": "too near zero to tell"}, "in_rev-vdW-DF2": {"bonded": "C to 2 Ir", "bonded_on_the_clean_face": "C to 2 Ir", "bonds_to_the_slab_Å": {"C1–Ir(s)": [2.07, 2.08]}, "own_bonds_Å": {"C1–H2": 1.1, "C1–H3": 1.1}, "bader_charge_e": -0.15, "bader_charges_e": {"C1": -0.28, "H2": 0.07, "H3": 0.06}, "work_function_eV": {"the_layer_alone": 6.14, "with_it": 6.07}, "wavenumbers_cm-1": "126 357 569 623 696 852 1345 2906 2988", "to_the_nearest_spectators_Å": ["H2–F(l) 2.57", "H3–F(l) 3.12", "C1–F(l) 3.30"], "structure_Å": "C1 0.00 0.00 1.57; H2 0.00 0.90 2.21; H3 0.00 -0.92 2.18; Ir(s) 1.36 0.06 0.00; Ir(s) -1.35 0.06 0.00; F(l) 1.68 2.53 3.27; F(l) -0.17 -3.94 2.95; F(l) -2.75 1.12 3.01"}, "notes": ["Some of the clean face's values are from a cell of another width."], "doubts": ["Some of these results are doubtful; see the notes after them."], "notes_on_the_results": {"doubts": ["In rev-vdW-DF2 1 of 2 starts of CH2* on the clean face didn't stay as they were. The lowest of those became CH* + H*, 0.62 eV below the given state, which may be short-lived."]}, "run_times": ["a search for a fragment's layers with the learned potential PET-MAD (234 atoms): 5,997 s on 16 vCPUs (AMD EPYC).", "anneals by molecular dynamics, and relaxations with a learned potential, and not DFT (192 atoms): 169 s on one shared H100.", "relaxations with a learned potential, and not DFT, 2 runs (192 to 195 atoms): 2 to 3 s each on one shared H100.", "rev-vdW-DF2 relaxation of a slab in our DFT code, 8 runs (192 to 195 atoms): 359 to 1,275 s each on 16 vCPUs (AMD EPYC, Intel Xeon).", "a run of our DFT code that needed more memory, 4 runs (192 to 195 atoms): 296 to 481 s each on 16 vCPUs (AMD EPYC, Intel Xeon).", "a run of our DFT code that needed more memory (192 atoms): 1,212 s on 32 vCPUs (AMD EPYC).", "rev-vdW-DF2 single point on a slab in our DFT code, with a search for lower electronic states (192 atoms): 1,584 s on 60 vCPUs (Intel Xeon).", "a search for a fragment's poses with the learned potential PET-MAD (153 atoms): 314 s on 16 vCPUs (Intel Xeon).", "a search for a fragment's poses among spectators with the learned potential PET-MAD (195 atoms): 1,247 s on 16 vCPUs (AMD EPYC).", "rev-vdW-DF2 single point on a slab in our DFT code, with a search for lower electronic states, 3 runs (192 to 195 atoms): 767 to 1,171 s each on 32 vCPUs (AMD EPYC).", "r²SCAN+rVV10 single point on a slab in our DFT code, with a search for lower electronic states, 2 runs (192 to 195 atoms): 760 to 1,039 s each on 16 vCPUs (AMD EPYC).", "optB88-vdW single point on a slab in our DFT code, with a search for lower electronic states, 2 runs (192 to 195 atoms): 357 to 663 s each on 16 vCPUs (AMD EPYC, Intel Xeon).", "RPBE single point on a slab in our DFT code, with a search for lower electronic states, 2 runs (192 to 195 atoms): 242 to 304 s each on 16 vCPUs (AMD EPYC).", "rev-vdW-DF2 single point on a slab in our DFT code, with a search for lower electronic states (192 atoms): 203 s on 16 vCPUs (AMD EPYC).", "rev-vdW-DF2 force constants of an adsorbate by finite differences in our DFT code (195 atoms): 2,037 s on 16 vCPUs (Intel Xeon)."]}